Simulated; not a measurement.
{"stack_from_the_bottom_up": "Mo(110) | 7 atomic planes of Ta-terminated rock-salt TaN(111) | Mo(110)", "subject": "The electrical resistance and the adhesion of a thin crystalline layer between two conductors, as at the floor of a via in a chip's wiring.", "series": ["Conductors on both sides of 7 atomic planes of Ta-terminated rock-salt TaN(111) (what changes is the conductor, and with it the match of the lattices)", "Mo(110) | 7 atomic planes of Ta-terminated rock-salt TaN(111) | another conductor (what changes is that conductor, and with it the match of the lattices)", "Films of Ta-terminated rock-salt TaN(111) between two crystals of Mo(110) (what changes is the film's thickness)", "Liners between two crystals of Mo(110) (what changes is the liner, which is one sheet, a film of about 1 nm, or a few such films)"], "method": {"structure": "Plane-wave PAW r²SCAN in our DFT code, at 0 K, with a smooth cutoff centred on 510 eV and no spin–orbit coupling. The slab has 95 atoms and 42 Å², with vacuum beyond it and a dipole correction. Its crystals share one plane lattice, at which each bulk was relaxed along the normal. Each lead's outer planes keep that bulk's spacing, and the upper ones move as one block. The rest was relaxed with 20 k-points in the plane and 0.2 eV of Gaussian smearing, without spin.", "search": "The learned potentials PET-MAD-XS and PET-MAD proposed forms, in 405 relaxations and short anneals. Those varied each crystal's translation and twin, and the number of each lead's atoms at its face (by whole formula units), which come from or go to its bulk. 2 of 2 independent searches ended within 0.01 J/m² of PET-MAD's lowest. r²SCAN relaxed 3 forms, and the lowest that kept both leads' crystals whole is given, whose start PET-MAD had put 0.02 J/m² over its own. The faces, their terminations and orientation, and the repeat were chosen, and not searched. The interfaces were kept sharp, so mixing and reaction weren't tried. A separate search, which let N move, follows the structure.", "resistance": "Landauer transmission at zero bias between two semi-infinite perfect crystals, from plane-wave PAW DFT in our DFT code, in r²SCAN, PBEsol and LAK (the meta-GGA of Lebeda, Aschebrock and Kümmel), all on one structure. The junction's potential comes from a slab of 155 atoms, with about 15 Å or more of each crystal, k-points that span 38 Å or more, a Gaussian smearing of 0.1 eV and no search for lower electronic states. Each crystal's potential comes from a bulk run of its own. The plane waves fade out smoothly around 510 eV in r²SCAN, 480 eV in PBEsol and 570 eV in LAK. The conductance per area, G, is averaged over the electrons' energies at 300 K, with the atoms at rest, and is summed over 110 inequivalent k-points in r²SCAN, on a fixed mesh of 18×12. With G₁ and G₂ the perfect crystals' ballistic conductances, the specific resistance is 1/G − (1/G₁ + 1/G₂)/2, a formula that takes the arriving electrons' directions to be randomised. 1 fΩ m² is 10⁻¹⁵ Ω m².", "adhesion": "The work of adhesion parts two materials. A bare lead is left with a perfect, pure face, for which any atoms come from or go to its bulk, and a film stays on its other side. The stack has the same layers from both ends, so only its upper side was parted. Each half keeps the stack's plane lattice, and was shaken and relaxed by r²SCAN, with no search for reconstructions. The energies are single points with 40 k-points and 0.15 eV of smearing, extrapolated to none, each with a search for lower electronic states, which tries other magnetic orders in r²SCAN only. PBEsol and RPBE use r²SCAN's structures, scaled evenly to their own mean volume of the two leads."}, "checks_and_errors": {"resistance": "This method missed its lab check. On sharp joins of 27 pairs of elemental metals, the main method differed from the resistances measured in cold, mostly sputtered multilayers by a factor of 1.8 on average, with 16 too high, and several off by over threefold. A magnet counted by a quarter of the sum of its two spins' resistances. Without the 4 pairs that mix most in those samples the mean factor was 1.6. Where two pairs' measurements differ by over 75%, it ordered them rightly 83% of the time. Through a layer of h-BN it was many orders of magnitude under the one measurement, whose transferred sheet may not have been in clean contact. We found no usable measurement for a conducting liner, a residue or a compound's join. As a second code, SIESTA with TBtrans repeated 88 of our smaller junctions in PBEsol, on the same structures and by the same formula. Of those, 53 had a liner or residue, and 81 were drawn at random. It gave no result on 2 more. It hadn't finished 2 more. Our DFT code's whole resistance differed from SIESTA's by a median 1.9%, and by at most 17%.", "adhesion": "Works of adhesion missed our lab check, on 12 similar pairs, nearly all with Cu. Clean cells at 0 K differed from the measurements, most of which were made hot, by 99% of their size on average (10 too high).", "our_tests_of_these_stacks": "In 12 stacks, longer leads with refined k-points moved the resistance by under 4%, but by 9% through graphene. In eight, denser k-points moved the work by under 1%. Relaxing 4 Å more of each lead moved the work by up to 3%, and the resistance by up to 4% in six joins and by 5, 9 and 21% through three crystalline films. In 11 such stacks drawn at random, a search of twice the effort from another seed found a form over 0.01 J/m² lower once, by 0.08 J/m². The match matters more: Mo(001) | TiN(001) | Mo(001) had about three times the resistance and twice the adhesion with Mo[100] along TiN[110], atom for atom, as with their cube axes aligned, at 8:9 cells.", "limits": "The film has no vacancies or grain boundaries, and its atoms are at rest, so it lacks a real film's own resistivity, and its resistance needn't rise with its thickness. A real liner is often amorphous, off its formula or oxidised. A small repeat has no widely spaced misfit dislocations, and fixes the crystals' orientation and strain. The given work keeps TaN's Ta face ideal, both in the stack and bare, though the bare face is only a local minimum. "}, "layers_in_r²SCAN": {"lower Mo": {"crystal": "bcc", "surface_cells": 6, "principal_strains_in_the_plane_percent": [0.2, -0.4], "strain_along_the_normal_percent": 0.1}, "TaN": {"crystal": "rock salt", "surface_cells": 5, "principal_strains_in_the_plane_percent": [0.9, -0.5], "height_from_its_lowest_atom_to_its_highest_A": 7.76, "mean_and_largest_distance_of_an_atom_from_its_crystal's_site_A": [0.18, 0.31], "least_angle_between_its_closest_rows_of_metal_atoms_and_those_of_the_crystal_below_deg": 19}, "upper Mo": {"crystal": "bcc", "surface_cells": 6, "principal_strains_in_the_plane_percent": [0.2, -0.4], "strain_along_the_normal_percent": 0.1, "least_angle_between_its_closest_rows_of_metal_atoms_and_those_of_the_crystal_below_deg": 19}, "atoms_added_to_the_lower_and_the_upper_lead's_perfect_face": [0, 0]}, "resistance": {"by_method": {"r²SCAN": {"specific_resistance_fOhm_m2": 2.04, "conductance_per_fOhm_m2": 0.3464, "perfect_crystal's_ballistic_conductance_per_fOhm_m2": 1.17, "percent_of_channels_reflected": 70.5, "change_in_the_resistance_on_every_other_k_point_percent": -2.4}, "PBEsol": {"specific_resistance_fOhm_m2": 1.94, "conductance_per_fOhm_m2": 0.362, "perfect_crystal's_ballistic_conductance_per_fOhm_m2": 1.22, "percent_of_channels_reflected": 70.4, "change_in_the_resistance_on_every_other_k_point_percent": -2.6}, "LAK": {"specific_resistance_fOhm_m2": 2.13, "conductance_per_fOhm_m2": 0.3297, "perfect_crystal's_ballistic_conductance_per_fOhm_m2": 1.11, "percent_of_channels_reflected": 70.3, "change_in_the_resistance_on_every_other_k_point_percent": -1.7}}, "range_across_methods_as_percent_of_their_mean": 9.3, "what_it_adds_to_a_via_of_10_by_10_nm_in_r²SCAN_ohm": 20.4}, "adhesion": {"TaN | upper Mo": {"work_of_adhesion_J_m2": {"r²SCAN": 5.21, "PBEsol": 5.42, "RPBE": 4.58}, "work_functions_of_the_parted_faces_in_r²SCAN_eV": {"lower half": 4.92, "upper half": 4.53}}}, "other_low_forms": [{"r²SCAN_energy_over_the_given_form_J_m2": 0.035, "r²SCAN_specific_resistance_fOhm_m2": 2.15}], "with_copper_for_comparison": {"Cu(111) | 7 atomic planes of Ta-terminated rock-salt TaN(111) | Cu(111)": {"specific_resistance_fOhm_m2": {"r²SCAN": 2.15, "PBEsol": 2.08, "LAK": 2.22}, "least_work_of_adhesion_J_m2": {"r²SCAN": 4.02, "PBEsol": 4.27, "RPBE": 3.26}, "notes": ["These values are for the TaN's ideal Ta face. The lowest form that we found with N moved out from beneath such a face (2 N at the lower face and 2 N at the upper face, where each plane has 9 sites) is 0.63 J/m² lower in r²SCAN (8% of the two interfaces' summed works). Its resistance in fΩ m² is 3.26 in r²SCAN, 3.02 in PBEsol and 3.39 in LAK. Parting that form where it has such N takes 3.08 and 3.06 J/m² in r²SCAN, counted to bare TaN that keeps the moved N, and not to the ideal bare face, which mostly lies higher. That form also has the other twin and another number of atoms at a conductor's face."]}}, "bonds_and_charges_in_r²SCAN": {"lower Mo | TaN": {"spacing_of_the_two_first_layers_A": 2.39, "their_ranges_of_heights_A": [0.04, 0.2], "pairs_of_the_two_materials": {"Mo-N": {"shortest_A": 3.76}, "Mo-Ta": {"shortest_A": 2.63, "within_3.48_A": {"per_nm2": 38.1, "mean_A": 2.99}}}, "atoms_at_the_interface": {"lower Mo": {"Mo": {"atoms": 6, "mean_bader_charge_e": -0.13}}, "TaN": {"Ta": {"atoms": 5, "mean_bader_charge_e": 1.04}}}}, "TaN | upper Mo": {"spacing_of_the_two_first_layers_A": 2.39, "their_ranges_of_heights_A": [0.2, 0.05], "pairs_of_the_two_materials": {"N-Mo": {"shortest_A": 3.77}, "Ta-Mo": {"shortest_A": 2.63, "within_3.48_A": {"per_nm2": 40.4, "mean_A": 3.02}}}, "atoms_at_the_interface": {"TaN": {"Ta": {"atoms": 5, "mean_bader_charge_e": 1.04}}, "upper Mo": {"Mo": {"atoms": 6, "mean_bader_charge_e": -0.13}}}}, "the leads' deeper relaxed planes": {"lower Mo": {"Mo": {"atoms": 12, "mean_bader_charge_e": 0.01}}, "upper Mo": {"Mo": {"atoms": 12, "mean_bader_charge_e": 0.01}}}, "net_bader_charge_e_per_nm2": {"lower Mo": -1.9, "TaN": 3.8, "upper Mo": -1.9}}, "notes": ["These values are for the TaN's ideal Ta face. The lowest form that we found with N moved out from beneath such a face (2 N at the lower face and 2 N at the upper face, where each plane has 5 sites) is 1.25 J/m² lower in r²SCAN (12% of the two interfaces' summed works). Its resistance in fΩ m² is 3.87 in r²SCAN, 3.63 in PBEsol and 3.99 in LAK. Parting that form where it has such N takes 3.90 J/m² in r²SCAN, counted to bare TaN that keeps the moved N, and not to the ideal bare face, which mostly lies higher."], "structure": {"about": "The relaxed slab. Its first 12 atoms and its next 12 are perfect crystal, which the lower and the upper lead continue.", "cell_A": [[5.4331, 0.0, 0.0], [-2.7166, 7.7359, 0.0], [0.0, 0.0, 44.0]], "atoms_A": [["Mo", -1.811, 5.157, 8.73], ["Mo", 0.0, 0.0, 8.73], ["Mo", -0.906, 2.579, 8.73], ["Mo", 0.906, 5.157, 8.73], ["Mo", 2.717, 0.0, 8.73], ["Mo", 1.811, 2.579, 8.73], ["Mo", -0.906, 6.447, 6.5], ["Mo", 0.906, 1.289, 6.5], ["Mo", 0.0, 3.868, 6.5], ["Mo", 1.811, 6.447, 6.5], ["Mo", 3.622, 1.289, 6.5], ["Mo", 2.717, 3.868, 6.5], ["Mo", -1.012, 4.103, 34.481], ["Mo", -1.917, 6.681, 34.481], ["Mo", -0.106, 1.524, 34.481], ["Mo", 1.705, 4.103, 34.481], ["Mo", 0.799, 6.681, 34.481], ["Mo", 2.61, 1.524, 34.481], ["Mo", 3.516, 2.813, 36.711], ["Mo", 2.61, 5.392, 36.711], ["Mo", 4.421, 0.235, 36.711], ["Mo", 0.799, 2.813, 36.711], ["Mo", -0.106, 5.392, 36.711], ["Mo", 1.705, 0.235, 36.711], ["Mo", 0.874, 1.278, 15.398], ["Mo", 0.072, 3.931, 15.431], ["Mo", -0.98, 6.501, 15.428], ["Mo", 3.658, 1.291, 15.433], ["Mo", 2.78, 3.793, 15.442], ["Mo", 1.737, 6.385, 15.443], ["Mo", 1.816, 2.577, 13.187], ["Mo", 0.906, 5.161, 13.207], ["Mo", 2.718, -0.002, 13.181], ["Mo", -0.897, 2.571, 13.181], ["Mo", -1.815, 5.157, 13.183], ["Mo", 5.418, 0.009, 13.186], ["Mo", 2.717, 3.868, 10.971], ["Mo", 1.808, 6.443, 10.96], ["Mo", 3.62, 1.288, 10.962], ["Mo", 0.002, 3.867, 10.964], ["Mo", -0.908, 6.447, 10.971], ["Mo", 0.905, 1.29, 10.963], ["Ta", 2.348, 1.288, 17.831], ["Ta", -0.461, 2.768, 17.736], ["Ta", 2.182, 4.459, 17.93], ["Ta", -0.3, 5.911, 17.896], ["Ta", 2.466, 7.509, 17.727], ["N", 3.277, 2.806, 19.04], ["N", 0.292, 4.272, 19.183], ["N", 3.264, 5.907, 19.129], ["N", 0.636, 7.542, 18.951], ["N", 0.358, 1.298, 19.164], ["Ta", 3.979, 1.229, 20.462], ["Ta", 1.428, 2.822, 20.213], ["Ta", 3.935, 4.251, 20.476], ["Ta", 1.319, 5.932, 20.249], ["Ta", -1.223, 7.496, 20.247], ["N", -0.335, 2.754, 21.53], ["N", 2.01, 4.43, 21.687], ["N", -0.514, 5.913, 21.605], ["N", 2.395, 7.397, 21.524], ["N", 2.023, 1.337, 21.681], ["Ta", 0.26, 1.268, 22.998], ["Ta", 3.142, 2.862, 22.749], ["Ta", 0.195, 4.331, 22.964], ["Ta", 3.086, 5.894, 22.96], ["Ta", 0.47, 7.575, 22.734], ["N", 1.33, 2.795, 24.047], ["N", 3.771, 4.281, 24.259], ["N", 1.141, 5.92, 24.081], ["N", -1.322, 7.556, 24.031], ["N", 3.845, 1.284, 24.17], ["Ta", 2.151, 1.327, 25.476], ["Ta", -0.655, 2.799, 25.38], ["Ta", 1.943, 4.32, 25.484], ["Ta", -0.731, 5.914, 25.311], ["Ta", 2.223, 7.365, 25.283], ["Mo", 4.362, 0.313, 27.771], ["Mo", 3.478, 2.811, 27.778], ["Mo", 2.684, 5.45, 27.767], ["Mo", 1.634, 0.168, 27.78], ["Mo", 0.829, 2.824, 27.813], ["Mo", -0.031, 5.34, 27.779], ["Mo", 0.803, 6.681, 30.028], ["Mo", 2.601, 1.533, 30.03], ["Mo", 1.719, 4.095, 30.025], ["Mo", -1.918, 6.678, 30.004], ["Mo", -0.111, 1.525, 30.023], ["Mo", -1.014, 4.105, 30.03], ["Mo", -0.104, 5.392, 32.239], ["Mo", 1.702, 0.236, 32.247], ["Mo", 0.8, 2.813, 32.248], ["Mo", 2.613, 5.395, 32.25], ["Mo", 4.421, 0.235, 32.24], ["Mo", 3.518, 2.815, 32.249]]}, "forms_with_N_moved_into_an_interface": {"method": "A separate search moved N from the plane just beneath either Ta face into the interface, and left vacancies. An N counts as moved if it ends beyond the outer Ta plane's mean height. In 270 relaxations, the learned potentials PET-MAD-XS and PET-MAD varied how many moved, their places and the crystals' translation. r²SCAN relaxed their lowest form for 4 counts of moved N. The share between the two faces is the potentials' choice, and an energy covers both. N wasn't taken from deeper planes or dissolved in a neighbour, so a lower form may well exist, and no barrier was calculated. The single points, transmissions and partings are made as for the given form, and the last two only where this one is lower.", "r²SCAN_energy_over_the_lowest_ideal_form_on_the_relaxations'_k_points_J_m2": {"1 N at the lower face and 0 at the upper": -0.42, "2 N at the lower face and 1 at the upper": -1.0, "2 N at the lower face and 2 at the upper": -1.25, "2 N at the lower face and 3 at the upper": -0.98}, "the_lowest": {"form": "At lower Mo | TaN, 2 N, for a plane's 5, lie 1.1 Å beyond the mean height of the TaN's outer Ta plane, and 2.1 Å from the nearest atom (Mo) of the other material. At TaN | upper Mo, 2 N, for a plane's 5, lie 1.1 Å beyond the mean height of the TaN's outer Ta plane, and 2.1 Å from the nearest atom (Mo) of the other material.", "single_point_energy_over_the_given_form_J_m2": {"r²SCAN": -1.25, "PBEsol": -1.09, "RPBE": -1.13}, "specific_resistance_fOhm_m2": {"r²SCAN": 3.87, "PBEsol": 3.63, "LAK": 3.99}, "work_of_adhesion_with_the_moved_N_left_on_the_TaN_J_m2": {"lower Mo | TaN": {"r²SCAN": 3.9, "PBEsol": 4.23, "RPBE": 3.23}, "TaN | upper Mo": {"r²SCAN": 3.9, "PBEsol": 4.23, "RPBE": 3.23}}, "notes": ["Its work is counted to a bare face that keeps that N, whereas the given form's is counted to the ideal one. So it can be the smaller though this stack is lower, and a cut that takes the N from the TaN wasn't tried.", "The TaN's distortion and the other material's face can change too, so the changes in energy and resistance needn't be the moved N's alone."], "structure": {"about": "The relaxed slab. Its first 12 atoms and its next 12 are perfect crystal, which the lower and the upper lead continue.", "cell_A": [[5.4331, 0.0, 0.0], [-2.7166, 7.7359, 0.0], [0.0, 0.0, 44.0]], "atoms_A": [["Mo", -1.811, 5.157, 8.73], ["Mo", 0.0, 0.0, 8.73], ["Mo", -0.906, 2.579, 8.73], ["Mo", 0.906, 5.157, 8.73], ["Mo", 2.717, 0.0, 8.73], ["Mo", 1.811, 2.579, 8.73], ["Mo", -0.906, 6.447, 6.5], ["Mo", 0.906, 1.289, 6.5], ["Mo", 0.0, 3.868, 6.5], ["Mo", 1.811, 6.447, 6.5], ["Mo", 3.622, 1.289, 6.5], ["Mo", 2.717, 3.868, 6.5], ["Mo", -1.999, 6.156, 34.665], ["Mo", -0.188, 0.999, 34.665], ["Mo", -1.094, 3.577, 34.665], ["Mo", 0.717, 6.156, 34.665], ["Mo", 2.528, 0.999, 34.665], ["Mo", 1.623, 3.577, 34.665], ["Mo", 2.528, 4.867, 36.895], ["Mo", 1.623, 7.445, 36.895], ["Mo", 3.434, 2.288, 36.895], ["Mo", -0.188, 4.867, 36.895], ["Mo", -1.094, 7.445, 36.895], ["Mo", 0.717, 2.288, 36.895], ["Mo", 0.897, 1.321, 15.402], ["Mo", -0.015, 3.929, 15.557], ["Mo", -0.907, 6.563, 15.534], ["Mo", 3.684, 1.284, 15.434], ["Mo", 2.644, 3.822, 15.238], ["Mo", 1.863, 6.346, 15.432], ["Mo", 1.798, 2.567, 13.177], ["Mo", 0.875, 5.174, 13.195], ["Mo", 0.01, 7.727, 13.191], ["Mo", -0.887, 2.582, 13.161], ["Mo", -1.8, 5.15, 13.204], ["Mo", -2.716, 7.728, 13.227], ["Mo", 2.717, 3.872, 10.96], ["Mo", 1.814, 6.442, 10.97], ["Mo", 3.626, 1.284, 10.969], ["Mo", 0.002, 3.87, 10.959], ["Mo", -0.909, 6.455, 10.96], ["Mo", 0.91, 1.284, 10.955], ["Ta", 2.678, 4.38, 17.947], ["Ta", -0.015, 5.926, 18.048], ["Ta", 2.632, 7.462, 17.903], ["Ta", 2.581, 1.266, 17.986], ["Ta", -0.106, 2.798, 18.022], ["N", -1.88, 5.93, 19.218], ["N", 0.759, 7.438, 16.862], ["N", 0.843, 1.241, 19.252], ["N", 3.622, 2.861, 16.84], ["N", 0.86, 4.345, 19.24], ["Ta", -1.073, 4.203, 20.373], ["Ta", 1.682, 6.055, 20.378], ["Ta", -0.815, 7.455, 20.389], ["Ta", 4.392, 1.276, 20.332], ["Ta", 1.902, 2.821, 20.36], ["N", -0.136, 5.892, 21.707], ["N", 2.685, 7.494, 21.64], ["N", 2.561, 1.24, 21.753], ["N", -0.051, 2.841, 21.686], ["N", 2.623, 4.367, 21.696], ["Ta", 0.886, 4.531, 23.02], ["Ta", 3.344, 5.912, 23.033], ["Ta", 0.854, 7.457, 23.061], ["Ta", 0.628, 1.278, 23.004], ["Ta", 3.564, 2.679, 23.014], ["N", 1.624, 5.873, 26.552], ["N", -1.03, 7.492, 24.141], ["N", 4.487, 1.295, 26.53], ["N", 1.693, 2.804, 24.175], ["N", -1.047, 4.388, 24.152], ["Ta", 2.568, 4.353, 25.446], ["Ta", -0.081, 5.935, 25.371], ["Ta", 2.666, 7.467, 25.407], ["Ta", 2.614, 1.272, 25.49], ["Ta", -0.172, 2.808, 25.344], ["Mo", 3.383, 2.387, 27.961], ["Mo", 2.602, 4.912, 28.155], ["Mo", 1.562, 7.45, 27.958], ["Mo", 0.72, 2.171, 27.858], ["Mo", -0.172, 4.805, 27.836], ["Mo", -1.084, 7.413, 27.991], ["Mo", 2.529, 1.006, 30.167], ["Mo", 1.612, 3.584, 30.19], ["Mo", 0.7, 6.152, 30.232], ["Mo", -0.198, 1.007, 30.202], ["Mo", -1.063, 3.559, 30.198], ["Mo", -1.986, 6.167, 30.217], ["Mo", -1.098, 7.45, 32.439], ["Mo", 0.721, 2.279, 32.434], ["Mo", -0.19, 4.864, 32.435], ["Mo", 1.619, 7.45, 32.425], ["Mo", 3.431, 2.292, 32.424], ["Mo", 2.528, 4.862, 32.435]]}}}, "run_times": ["r²SCAN relaxation of a bulk crystal, in our DFT code, 2 runs (1 to 2 atoms): 5 to 6 s each on 8 vCPUs (AMD EPYC).", "r²SCAN relaxation of the bulk crystals on their common plane lattice, in our DFT code (2 atoms): 66 s on 8 vCPUs (AMD EPYC).", "search for the stack's forms with the learned potentials PET-MAD-XS and PET-MAD, 2 runs (95 atoms): 435 to 697 s each on 16 vCPUs (AMD EPYC, Intel Xeon).", "r²SCAN relaxation of the stack, in our DFT code, 3 runs (95 atoms): 819 to 1,538 s each on 16 vCPUs (AMD EPYC).", "r²SCAN single point, in our DFT code, 3 runs (65 to 95 atoms): 65 to 92 s each on one H200.", "r²SCAN relaxation of one of the parted halves, in our DFT code (65 atoms): 15 s on one H200.", "PBEsol relaxation of a bulk crystal, in our DFT code (1 atoms): 5 s on 8 vCPUs (AMD EPYC).", "PBEsol single point, in our DFT code, 2 runs (65 to 95 atoms): 31 to 52 s each on one H200.", "RPBE relaxation of a bulk crystal, in our DFT code (1 atoms): 5 s on 8 vCPUs (AMD EPYC).", "RPBE single point, in our DFT code, 2 runs (65 to 95 atoms): 31 to 50 s each on one H200.", "r²SCAN relaxation of one of the parted halves, in our DFT code, 3 runs (30 atoms): 52 to 80 s each on 16 vCPUs (AMD EPYC).", "r²SCAN single point, in our DFT code, 3 runs (30 atoms): 423 to 515 s each on 16 vCPUs (AMD EPYC).", "PBEsol single point, in our DFT code, 3 runs (30 atoms): 191 to 243 s each on 16 vCPUs (AMD EPYC).", "RPBE single point, in our DFT code, 3 runs (30 atoms): 220 to 281 s each on 16 vCPUs (AMD EPYC).", "r²SCAN transmission in our DFT code, 2 runs (155 atoms): 64 to 73 s each on one H200.", "PBEsol transmission in our DFT code (155 atoms): 68 s on one H200.", "LAK transmission in our DFT code (155 atoms): 86 s on one H200.", "search for forms with N moved into an interface with the learned potentials PET-MAD-XS and PET-MAD (95 atoms): 258 s on 16 vCPUs (Intel Xeon).", "r²SCAN relaxation of the stack, in our DFT code, 4 runs (95 atoms): 43 to 67 s each on one H100.", "r²SCAN single point, in our DFT code, in which at least one calculation stopped for want of memory, 3 runs: 445 to 622 s each on 16 vCPUs (AMD EPYC).", "r²SCAN single point, in our DFT code, 3 runs (65 to 95 atoms): 75 to 95 s each on one H100.", "PBEsol single point, in our DFT code, in which at least one calculation stopped for want of memory, 3 runs: 146 to 330 s each on 16 vCPUs (AMD EPYC).", "PBEsol single point, in our DFT code, 3 runs (65 to 95 atoms): 37 to 51 s each on one H100.", "RPBE single point, in our DFT code, in which at least one calculation stopped for want of memory, 3 runs: 148 to 293 s each on 16 vCPUs (AMD EPYC).", "RPBE single point, in our DFT code, 3 runs (65 to 95 atoms): 39 to 53 s each on one H100.", "r²SCAN relaxation of one of the parted halves, in our DFT code, 2 runs (65 atoms): 18 to 21 s each on one H100.", "r²SCAN transmission in our DFT code (155 atoms): 82 s on one H100.", "PBEsol transmission in our DFT code (155 atoms): 75 s on one H100.", "LAK transmission in our DFT code (155 atoms): 97 s on one H100."]}